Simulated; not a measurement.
{"formula": "ScPu2Cl6", "space_group": "C2/m", "property": "magnetic ground state among collinear orders", "method": {"name": "r²SCAN+rVV10", "program": "dft", "known_error": "On compounds of Ce, Yb and the actinides in our tests, it told rightly whether a magnet has a net moment or is an antiferromagnet in 29 of 41, and gave moments to 30 of 43 that have no magnetic order."}, "notes": ["The moments are spins alone, and a site's is that within a sphere whose radius is about 0.4 of its atom's shortest bond.", "The values with spin–orbit coupling rest on a further run, with no atom moved and the spins started along c. All the others leave it out. A small change in an actinide's spin doesn't show that the coupling matters little.", "The polarisation is averaged over about 0.1 eV.", "A partly filled 5f shell has several states in r²SCAN, and a calculation can end in one that is up to 0.1 eV per atom above the lowest, with another gap and another ranking of the magnetic orders. In our tests, r²SCAN's volumes for metals with moments on plutonium ran from 6% too small to 10% too large.", "The moments on plutonium are the spins alone, without the orbital moment, which opposes the spin and is usually as large or larger. The real moments on plutonium, and their order, may be quite different, and in many such metals they vanish. With five 5f electrons plutonium's real moment is about 1 μB at most, and with six it is zero, so a larger spin here doesn't mean a larger real moment.", "Without a U, r²SCAN+rVV10 can turn an insulating oxide or halide with moments into a metal.", "r²SCAN+rVV10 can give a metal moments that are too large, or that the real one lacks, and can choose the wrong order."], "caution": "Some of these results are doubtful; see the notes after them.", "values": {"magnetic_order": "ferromagnetic", "kind_of_order_is_decided_in_this_method": false, "net_moment_μB_per_formula_unit": 13.0, "magnetisation_T": 0.65, "site_moments_μB": {"Sc": 0.39, "Pu": 5.22}, "spin_polarisation_at_fermi_level_percent": 100, "whole_band_gap_of_the_insulating_spin_eV": 4.65, "with_spin_orbit": {"sizes_of_spin_moments_μB": {"Sc": 0.4, "Pu": 5.03}, "net_spin_moment_μB_per_formula_unit": 12.73}, "without_it_on_the_same_k_points": {"sizes_of_spin_moments_μB": {"Sc": 0.39, "Pu": 5.22}, "net_spin_moment_μB_per_formula_unit": 13.0}, "list_of_orders": [{"order": "parallel spins", "energy_meV_per_magnetic_atom": 0}, {"order": "spins opposed in none of the Pu–Pu pairs at 3.52 Å, all of the Pu–Sc pairs at 6.03 Å, all of the Pu–Pu pairs at 6.99 Å and all at 7.03 Å", "energy_meV_per_magnetic_atom": 0.6}, {"order": "spins opposed in none of the Pu–Pu pairs at 3.52 Å, none at 6.99 Å and all at 7.03 Å (no moment on Sc)", "energy_meV_per_magnetic_atom": 7.4}, {"order": "spins opposed in all of the Pu–Pu pairs at 3.52 Å, none of the Pu–Sc pairs at 6.03 Å, all of the Pu–Pu pairs at 6.99 Å and none at 7.03 Å", "energy_meV_per_magnetic_atom": 121}]}, "structure": {"cell": {"a": 14.565, "b": 3.606, "c": 9.178, "beta": 104.2}, "sites": [["Sc", "2a", 0, 0, 0], ["Pu", "4i", 0.3064, 0, 0.6618], ["Cl", "4i", 0.0339, 0, 0.2814], ["Cl", "4i", 0.3446, 0, 0.3724], ["Cl", "4i", 0.3718, 0, 0.9874]], "relaxed_in": "r²SCAN+rVV10", "starting_structure": "a calculated one from the Alexandria database"}, "ground_state": {"method": "r²SCAN+rVV10", "program": "dft", "energy_above_hull_meV_per_atom": 100}, "notes_on_the_results": {"notes": ["By their coarse meshes of k-points, the list's energies can be several meV off.", "The crystal's relaxation moved far from the starting structure.", "The magnetic order is undecided, since the lowest states are too close to rank with confidence. One of them has opposed spins and no net moment, and the values are for another.", "This is the lowest state found from 20 collinear starts. The list's distances and energies, per Sc or Pu atom, are from rougher runs with fewer k-points, on the structure relaxed from parallel spins. With the two compared states relaxed and with the full k-points, the best other state lies 0.6 meV per Sc or Pu atom higher. The list leaves out further states, from +8.6 up.", "It is a half-metal, with its gap in the minority spin. DFT can miss strong correlation in the 5f bands of plutonium, so the real states at the Fermi level may be quite different."]}}